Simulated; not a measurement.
{"step": "SiFI2* → SiFI* + I*", "face": "NiSi(111)", "about": "Part of a network of reactions for the thermal atomic layer deposition of NiSi on itself. The slab was cut from the crystal at rev-vdW-DF2's lattice (a = 5.156, b = 3.364, c = 5.600 Å), and is 8.2 Å thick, with its lowest 57% of atoms held and Ni and Si outermost. In rev-vdW-DF2 it had the lowest surface energy, by only 1 to 3%, of 39 endings of 9 low-index faces that aren't polar, each in its smallest cell, at chemical potentials midway between those of the film's equilibria with its two neighbouring solids. In rev-vdW-DF2's tests of this slab with Cl, CO and an adatom, a finer k-mesh than the energies' moved an energy of adsorption by up to 0.01 eV (0.8%), a wider cell (where the site was the same) by 0.009 eV (0.7%), and more held layers by 0.03 eV (2.3%), where the percentages are of those energies' mean size.", "method": "Plane-wave PAW DFT in our DFT code. rev-vdW-DF2 made the structures and vibrations, from starts that learned potentials proposed, and r²SCAN+rVV10, optB88-vdW and RPBE are single points on those structures. optB88-vdW is close kin to rev-vdW-DF2, so their agreement shows little, and RPBE has no dispersion, so it binds large fragments too weakly. A star marks what is adsorbed. Each fragment is alone in its cell on a clean face, where a film that grows is crowded and rough. Energies are electronic, with no zero-point energy unless they say so. The slab is Ni42Si48, with its lowest 51 atoms held, in a cell of 1.16 nm² by 25 Å, with a dipole correction. Its k-mesh is 2×2 shifted for structures and 3×3 shifted for energies, which are extrapolated from a Gaussian smearing of 0.2 eV. Each energy had a search for lower electronic states. rev-vdW-DF2's also tested for a magnet, and the other methods have spin only where it found one. Wavenumbers are with the slab held still, so by the reduced mass the stretch of a bond to one of its atoms is too low, by up to about half where that atom is much the lighter. Reactants and products are each at their lowest found, and apart, from runs that aren't among those timed here. Atoms count as bonded within 1.22 times the sum of their covalent radii plus 0.1 Å, and hollows of different stacking aren't told apart.", "search": "The learned potential PET-MAD began 18 scans and 40 guesses with the bonds half made, and refined the lowest, which it also tried at 24 other places. Another learned potential climbed from 32 copies of the lowest tops. DFT tried 3 of the lowest paths, and a lower one may exist. Moves between sites and conformers are taken to be faster than the step. One calculator jumped between all these structures, which is the likely cause of any warning on its trajectory's energy.", "known_errors": ["Against 15 barriers of small molecules on Ru, Rh, Ir and NiAl, derived from measurements (three are those of functionals that match molecular beams, one of them RPBE), the mean absolute error was 0.41 eV (46% of the mean size) in rev-vdW-DF2, 0.50 (55%) in r²SCAN+rVV10, 0.35 (39%) in optB88-vdW and 0.16 (18%) in RPBE. On average rev-vdW-DF2 put the 7 from the gas 0.56 eV (77%) too low, the 5 splittings on the surface 0.29 eV (31%) too low and the 3 recombinations 0.28 eV (22%) too high. In rev-vdW-DF2, 29 differences between them of over 0.2 eV (0.87 on average) were 58% off, and 86% had the right sign. So rev-vdW-DF2 missed our pass mark (0.2 eV and 25%, with differences under 50% off and 85% right in sign). RPBE met it. Trends between faces are barely tested. No measured case had a halogen, a precursor or a large ligand, or was on Mo or a silicide.", "A random 162 steps were searched again on PET-MAD alone, about three times as hard and from another seed. In rev-vdW-DF2 its top was over 0.1 eV lower (about 14% of a typical barrier) in 24, and that much higher in 11. Only 10 of the lower ones were converged saddles that lead to the products, and those were at most 0.5 eV lower.", "As a test of the program alone, VASP made r²SCAN+rVV10 single points on the same structures for 1099 steps of smaller fragments without spin. Its barriers differed from our DFT code's by a mean 0.004 eV (0.6% of their mean size), and by at most 0.03."], "outcome": "The top is a saddle that was converged on DFT's forces, with a negative curvature along its mode. DFT relaxations from its two sides gave the structures before and after it. Those could stop at 0.05 eV/Å, so either may be a shelf and no true minimum.", "top_above_the_reactants_eV": {"rev-vdW-DF2": 0.09, "r²SCAN+rVV10": 0.08, "optB88-vdW": 0.08, "RPBE": 0.13, "range": "0.05 eV, of values near zero (0.01 eV without RPBE)"}, "reaction_energy_eV": {"rev-vdW-DF2": -0.69, "r²SCAN+rVV10": -0.98, "optB88-vdW": -0.61, "RPBE": -0.65, "range": "0.37 eV, 51% of their mean size (0.37 eV without RPBE)", "signs": "agree"}, "rates": {"about": "By transition-state theory, at kT/h over the highest in free energy of the top and the two sides, with no tunnelling, diffusion or count of equivalent paths. Where two fragments meet, a constant is per site, and is to be multiplied by both coverages. The adsorbate's atoms vibrate harmonically on a rigid slab, with imaginary modes and those under 50 cm⁻¹ raised to that, which understates the entropy of what is loosely bound.", "°C": [200, 300, 400], "forward": {"rev-vdW-DF2_zero_point_change_to_the_top_eV": -0.01, "rev-vdW-DF2_prefactor_over_the_top_at_300_°C_per_s": "4.0e+12", "log10_rate_constant_per_s": {"rev-vdW-DF2": [11.8, 11.9, 12.1], "r²SCAN+rVV10": [11.8, 12.0, 12.1], "optB88-vdW": [11.8, 12.0, 12.1], "RPBE": [11.3, 11.5, 11.7], "range": [0.5, 0.5, 0.4], "range_without_RPBE": [0.0, 0.1, 0.0]}}, "backward": {"rev-vdW-DF2_zero_point_change_to_the_top_eV": -0.01, "rev-vdW-DF2_prefactor_over_the_top_at_300_°C_per_s": "4.7e+12", "log10_rate_constant_per_s": {"rev-vdW-DF2": [4.5, 5.9, 6.9], "r²SCAN+rVV10": [1.4, 3.4, 4.8], "optB88-vdW": [5.4, 6.7, 7.6], "RPBE": [4.4, 5.9, 6.9], "range": [4.0, 3.3, 2.8], "range_without_RPBE": [4.0, 3.3, 2.8]}}}, "in_rev-vdW-DF2": {"apart": {"SiFI2*": "Si to 1 Ni; I to 1 Si", "SiFI*": "Si to 1 Ni and 3 Si; I to 1 Si", "I*": "I to 1 Si"}, "along_the_path": {"before": {"eV_against_the_top_on_the_structures_mesh": -0.09, "parting_Si2–I3_Å": 2.74, "bonded": "Si to 1 Ni; I to 1 Si"}, "top": {"eV_against_the_top_on_the_structures_mesh": 0.0, "parting_Si2–I3_Å": 3.3, "bonded": "Si to 1 Ni and 1 Si; I to 1 Si"}, "after": {"eV_against_the_top_on_the_structures_mesh": -0.35, "parting_Si2–I3_Å": 4.34, "bonded": "Si to 1 Ni and 1 Si; I to 1 Si (×2)"}}, "at_the_top": {"bonds_to_the_slab_Å": {"Si2–Ni(s)": [2.14], "Si2–Si(s)": [2.9], "I3–Si(s)": [2.56]}, "own_bonds_Å": {"F1–Si2": 1.61, "Si2–I4": 2.49}, "bader_charge_e": -0.21, "bader_charges_e": {"F1": -0.86, "Si2": 1.48, "I3": -0.42, "I4": -0.41}, "work_function_eV": {"clean": 4.92, "with_it": 4.99}, "d_band_centre_of_the_bonded_atoms_when_clean_eV": -2.02, "largest_move_of_a_slab_atom_Å": 0.1, "wavenumbers_cm-1": "73i 15 26 37 42 71 116 139 171 199 395 834", "structure_Å": "F1 0.00 0.00 2.96; Si2 0.66 0.95 1.85; I3 -1.09 3.67 2.52; I4 2.85 1.58 2.86; Si(s) 1.58 -0.76 -0.31; Ni(s) 0.13 1.16 -0.22; Si(s) -0.49 3.45 0.03"}}, "notes_on_the_results": {"doubts": ["SiFI* moves an atom of the slab by 0.9 Å, so it doesn't simply lie on the face as that was cut."]}, "run_times": ["a search for a fragment's poses with the learned potential PET-MAD (94 atoms): 320 s on 16 vCPUs (AMD EPYC).", "a search for a step's saddles with the learned potential PET-MAD (94 atoms): 894 s on 16 vCPUs (AMD EPYC).", "rev-vdW-DF2 search for a saddle and its ends in our DFT code, with the learned potential PET-MAD choosing the steps (94 atoms): 1,021 s on 16 vCPUs (AMD EPYC).", "rev-vdW-DF2 relaxation of a slab in our DFT code (90 atoms): 40 s on 16 vCPUs (AMD EPYC).", "rev-vdW-DF2 single point on a slab in our DFT code, with a search for lower electronic states, 3 runs (90 to 94 atoms): 27 to 284 s each on 16 vCPUs (AMD EPYC).", "r²SCAN+rVV10 single point on a slab in our DFT code, with a search for lower electronic states, 2 runs (90 to 94 atoms): 126 to 128 s each on 16 vCPUs (AMD EPYC).", "optB88-vdW single point on a slab in our DFT code, with a search for lower electronic states, 2 runs (90 to 94 atoms): 42 to 44 s each on 16 vCPUs (AMD EPYC).", "RPBE single point on a slab in our DFT code, with a search for lower electronic states, 2 runs (90 to 94 atoms): 29 to 39 s each on 16 vCPUs (AMD EPYC).", "searches for saddles and their ends with a learned potential, and not DFT (94 atoms): 13 s on one shared H100.", "rev-vdW-DF2 force constants of an adsorbate by finite differences in our DFT code (94 atoms): 327 s on 16 vCPUs (AMD EPYC)."]}